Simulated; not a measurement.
{"formula": "Mn3Cr3Te8", "space_group": "R-3m", "property": "orbital make-up of the electronic states", "method": {"name": "r²SCAN+rVV10, with Löwdin's projections of the states", "program": "our DFT code", "known_error": "In our tests on 61 crystals, our DFT code and VASP agreed within 0.05 eV on a centre and 1 point on a share nine times in ten, but another choice of orbitals often changes a share by 10 to 60% of itself, and typically moves a centre by 0.1 eV, or by 0.3 for an early metal's d and 0.7 for a metal's p."}, "notes": ["Our DFT code projects the states on free atoms' orbitals, made orthogonal by Löwdin's method, and our own script averages over energy, so counts and shares are approximate.", "A shell's centre is the mean energy of the middle 80% of its filled states, over all its element's atoms, and its marks are the means around their 10% and 90% points. Its count includes its share of the bonds, so a formally empty shell has one too.", "Energies are from the Fermi level, and states are counted down to −12 eV, or −17 for Cr 3d, Te 5s and Te 5p. A shell may have gaps between its marks, so its centre is a mean and needn't be a level. Weight in a distant band can pull a mark far out, and the centre too.", "Densities of states are of both spins, and are converged to about 5%, except beside narrow peaks and in dips. Those at the Fermi level are averaged over about 0.1 eV, so beside a steep edge they take in its tail.", "The rest of the states lies in shells that aren't named, such as most elements' outer s, or in no orbital, as between the atoms. Most metals' empty p shells aren't projected on, so their neighbours' counts and shares take in part of that weight.", "These states are calculated without spin–orbit coupling, which would split Te 5p.", "The remaining notes are on the crystal's structure and ground state.", "r²SCAN+rVV10 can give a metal moments that are too large, or that the real one lacks, and can choose the wrong order."], "caution": "The crystal's structure or ground state is in some doubt; see the notes after the results.", "structure": {"cell": {"a": 8.135, "c": 19.917}, "sites": [["Mn", "3a", 0, 0, 0], ["Mn", "6c", 0, 0, 0.3753], ["Cr", "9d", 0.5, 0, 0.5], ["Te", "6c", 0, 0, 0.2399], ["Te", "18h", 0.1546, 0.8454, 0.088]], "relaxed_in": "r²SCAN+rVV10", "starting_structure": "a calculated one from the Alexandria database"}, "values": {"filled_shells": {"Mn 3d": {"electrons_per_atom": 5.4, "centre_eV": -3.89, "lower_mark_eV": -4.8, "upper_mark_eV": -2.3}, "Cr 3d": {"electrons_per_atom": 4.8, "centre_eV": -2.54, "lower_mark_eV": -4.3, "upper_mark_eV": -1.6}, "Te 5s": {"electrons_per_atom": 1.8, "centre_eV": -11.49, "lower_mark_eV": -12.3, "upper_mark_eV": -9.5}, "Te 5p": {"electrons_per_atom": 4.6, "centre_eV": -3.09, "lower_mark_eV": -5.1, "upper_mark_eV": -1.3}}, "states_at_the_fermi_level_per_eV_per_atom": 0.21, "mean_states_per_eV_per_atom_in_ranges_from_the_fermi_level": {"−1.5 to 0 eV": 0.32, "−0.3 to 0 eV": 0.18, "0 to 0.3 eV": 0.21, "0 to 1.5 eV": 0.71}, "shares_at_the_fermi_level_percent": {"Te 5p": 71, "Mn 3d": 13, "Cr 3d": 9, "Te 5s": 2, "the rest": 5}, "states_at_the_fermi_level_per_eV_per_atom_of_its_element": {"Mn 3d": 0.13, "Cr 3d": 0.082, "Te 5s": 0.007, "Te 5p": 0.26}}, "ground_state": {"method": "r²SCAN+rVV10", "program": "our DFT code", "energy_above_hull_meV_per_atom": 15, "magnetic_order": "ferromagnetic"}, "notes_on_the_results": {"notes": ["Within 1.5 eV of the Fermi level the density of states, per eV and atom and averaged over about 0.1 eV, is highest (1.90) at +1.40 eV. Within 1.5 eV of the Fermi level it is lowest (0.18) at −0.20 eV.", "The remaining notes are on the crystal's structure and ground state.", "The Mn ions lie on a symmetry axis and, by a rough count from the net moment, may have their d level partly filled, and no run started from a Jahn–Teller distortion that alternates from ion to ion. So r²SCAN+rVV10 could have missed a gap that needs such a distortion, or an order of the orbitals or charges."]}, "run_times": {"this_property": ["Our DFT code, r²SCAN+rVV10 single point with density of states (14 atoms, 6×6×6 k-mesh, 10×10×10 k-mesh for the density of states, spin-polarised): 65 s on 16 vCPUs (AMD EPYC)."]}}